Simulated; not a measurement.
{"formula": "C28H40NiO2P2", "space_group": "P-1", "property": "spin–orbit splittings at the band edges", "method": {"name": "r²SCAN with spin–orbit coupling", "program": "dft", "known_error": "In our tests on 11 semiconductors with no atom heavier than tellurium, r²SCAN's split-off energies were typically 5% under the measured ones (in Carrier and Wei, arXiv:cond-mat/0403409), while its gaps are usually too narrow, and its spin splittings have had only one test against measurement (Sakano et al., arXiv:1205.3005)."}, "notes": ["The bands, and so the gap, were made self-consistent with spin–orbit coupling, with no atom moved.", "The crystal has an inversion, which with time reversal keeps every level twofold, so no band's spins are split.", "Coordinates of k are in the reciprocal axes of the conventional cell.", "The remaining notes are on the crystal's structure and ground state.", "In a crystal of molecules, the gap in r²SCAN+rVV10 was typically 35 to 45% narrower than by G₀W₀ in our tests."], "values": {"r²SCAN_gap_without_the_coupling_eV": 2.33, "r²SCAN_gap_with_the_coupling_eV": 2.32, "valence_top_at": "zone-boundary point k = (0, 0, 0.5)", "conduction_bottom_at": "zone-boundary point k = (0.5, 0, 0)", "valence_spin_splitting_meV": 0, "valence_spin_splitting_coefficient_α_eV_Å": 0, "conduction_spin_splitting_meV": 0, "conduction_spin_splitting_coefficient_α_eV_Å": 0}, "structure": {"cell": {"a": 8.273, "b": 9.81, "c": 10.021, "alpha": 62.69, "beta": 66.18, "gamma": 81.35}, "sites": [["Ni", "1a", 0, 0, 0], ["H", "2i", 0.0138, 0.2806, 0.3227], ["H", "2i", 0.0095, 0.9908, 0.6327], ["H", "2i", 0.0989, 0.5759, 1.0125], ["H", "2i", 0.0941, 0.6804, 0.4091], ["H", "2i", 0.1895, 0.6817, 0.7046], ["H", "2i", 0.1852, 0.8118, 0.5128], ["H", "2i", 0.2449, 0.3309, 0.0317], ["H", "2i", 0.2529, 0.0829, 0.6535], ["H", "2i", 0.2452, 0.4993, 0.5876], ["H", "2i", 0.2711, 0.1084, 0.2725], ["H", "2i", 0.2945, 0.3056, 0.7797], ["H", "2i", 0.3438, 1.0161, 0.5021], ["H", "2i", 0.3507, 0.9025, 0.6967], ["H", "2i", 0.3234, -0.0113, 0.1722], ["H", "2i", 0.3529, 0.4959, 0.0667], ["H", "2i", 0.3666, 0.1177, 0.8656], ["H", "2i", 0.4562, 0.319, 0.5022], ["H", "2i", 0.474, 0.1382, 0.1059], ["H", "2i", 0.4906, 0.2775, 0.8185], ["H", "2i", 0.5084, 0.3171, 0.2407], ["C", "2i", 0.0816, 0.686, 0.0162], ["C", "2i", 0.0924, 0.9043, 0.6885], ["C", "2i", 0.1132, 0.7715, 0.6439], ["C", "2i", 0.1265, 0.7129, 0.12], ["C", "2i", 0.1846, 0.6, 0.3741], ["C", "2i", 0.2127, 0.5993, 0.2273], ["C", "2i", 0.2507, 0.217, 0.0348], ["C", "2i", 0.2704, 0.9814, 0.6318], ["C", "2i", 0.2699, 0.4983, 0.4732], ["C", "2i", 0.3281, 0.4949, 0.1819], ["C", "2i", 0.3335, 0.1063, 0.1544], ["C", "2i", 0.3573, 0.2309, 0.8639], ["C", "2i", 0.3871, 0.3963, 0.426], ["C", "2i", 0.4158, 0.3948, 0.2798], ["P", "2i", 0.0222, 0.1566, 0.0916], ["O", "2i", 0.0967, 0.8425, 0.1331]], "relaxed_in": "r²SCAN+rVV10", "starting_structure": "a measured one from the Crystallography Open Database"}, "ground_state": {"method": "r²SCAN+rVV10", "program": "dft", "energy_above_hull_meV_per_atom": 136, "magnetic_order": "none"}, "notes_on_the_results": {"notes": ["Without the coupling, neither edge is a threefold level that lies clear of the other bands, so no split-off energy is given.", "The remaining notes are on the crystal's structure and ground state.", "Its volume ends 6% smaller than in the measured structure from which it began. The calculation leaves out thermal and zero-point expansion."]}, "run_times": {"this_property": ["r²SCAN single point, 2 runs (73 atoms): 10 s (18 k-points) and 27 s (80 k-points) on 16 vCPUs (Intel Xeon).", "r²SCAN single point with band energies, 2 runs (73 atoms, 18 k-points): 10 s (bands at 30 k-points) and 15 s (bands at 69 k-points) on 16 vCPUs (AMD EPYC).", "r²SCAN+SOC single point with band energies (73 atoms, 18 k-points, with a search for the band edges over many further k-points): 29 s on 16 vCPUs (Intel Xeon).", "Together these used 24 vCPU-minutes."]}}